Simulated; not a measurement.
{"material": "amorphous W₅₀B₃₇Si₈Ta₅", "nominal_atomic_percent": {"B": 37.0, "Si": 8.0, "Ta": 5.0, "W": 50.0}, "how_its_cells_were_made": "The learned potential PET-MAD-S 1.6 cooled 6 melts of about 100 atoms (starting temperature 4500 K) at 120 K/ps, with its pressure corrected to DFT's, to 45% of their starting temperature, and then to 300 K in a few ps. VASP, in r²SCAN at one k-point, without spin, then relaxed each glass's atoms and volume at 0 K. So fast a quench leaves more disorder than a real glass has, and the composition may really crystallise or unmix.", "cell": "Number 1 of 6. One cell's values scatter about the glass's.", "atoms_in_the_cell": {"B": 37, "Si": 8, "Ta": 5, "W": 50}, "structure": {"method": "A learned potential's quench, relaxed in r²SCAN by VASP.", "cubic_cell_side_angstrom": 10.716, "positions_angstrom": {"B": [[8.08, 0.51, 4.36], [2.36, 5.13, 4.14], [8.86, 10.23, 0.21], [10.33, 2.79, 7.11], [6.57, 7.26, 7.98], [10.35, 9.89, 1.16], [2.17, 9.54, 2.44], [4.3, 3.82, 8.27], [4.94, 0.3, 1.66], [4.82, 7.09, 3.72], [4.01, 1.96, 1.57], [1.34, 0.47, 2.13], [6.33, 5.19, 10.43], [1.5, 3.77, 3.35], [3.28, 7.01, 0.83], [10.64, 3.55, 0.41], [2.7, 8.45, 7.24], [9.8, 7.38, 9.16], [7.32, 8.41, 6.88], [10.12, 6.4, 2.09], [7.97, 3.22, 1.82], [2.97, 4.98, 7.91], [3.54, 3.84, 0.96], [1.87, 9.48, 4.26], [10.56, 0.01, 2.82], [2.03, 6.42, 10.42], [6.78, 4.02, 6.02], [1.32, 4.79, 7.54], [6.18, 9.09, 5.68], [4.93, 5.35, 4.05], [5.9, 8.25, 4.26], [8.83, 7.58, 2.68], [0.27, 5.94, 6.56], [9.41, 1.12, 3.45], [7.13, 9.43, 0.57], [5.45, 1.78, 2.73], [1.84, 1.6, 9.72]], "Si": [[6.37, 2.38, 9.66], [0.64, 9.2, 7.33], [9.96, 0.73, 7.28], [2.96, 2.16, 5.29], [8.21, 5.99, 3.76], [3.19, 0.19, 8.64], [4.76, 0.16, 5.75], [8.08, 6.19, 9.56]], "Ta": [[6.21, 6.43, 5.67], [1.87, 5.32, 1.75], [0.42, 10.32, 9.75], [4.32, 4.22, 5.98], [9.94, 4.01, 2.69]], "W": [[9.09, 8.01, 0.56], [8.21, 8.33, 4.75], [1.25, 6.98, 8.43], [8.48, 9.96, 2.48], [5.97, 7.57, 10.3], [2.54, 7.37, 3.28], [1.74, 2.5, 1.33], [0.17, 6.25, 4.31], [9.04, 2.38, 5.17], [1.29, 8.28, 0.73], [7.68, 10.65, 6.54], [6.67, 7.87, 2.3], [9.47, 7.62, 6.98], [5.43, 10.51, 10.13], [3.37, 8.4, 9.71], [3.38, 0.45, 3.37], [1.66, 4.15, 9.75], [6.76, 4.02, 3.67], [4.3, 8.81, 1.79], [5.81, 3.47, 1.13], [7.07, 1.09, 1.14], [8.4, 3.66, 10.39], [10.46, 2.23, 9.22], [2.32, 2.62, 7.63], [6.36, 1.93, 5.13], [7.97, 8.88, 8.99], [7.8, 5.63, 1.37], [8.17, 0.76, 9.26], [9.88, 4.87, 8.24], [6.05, 10.4, 3.62], [10.45, 5.78, 10.71], [5.29, 9.27, 7.75], [0.09, 8.5, 3.05], [3.88, 2.39, 9.99], [0.85, 1.71, 3.91], [4.88, 5.84, 1.91], [9.74, 1.51, 1.18], [0.71, 3.9, 5.54], [10.27, 10.22, 5.09], [7.98, 2.75, 7.54], [2.38, 6.38, 5.98], [8.87, 5.07, 5.85], [2.87, 0.09, 0.53], [4.08, 5.35, 10.03], [5.23, 1.72, 7.63], [2.24, 10.66, 6.14], [3.88, 8.58, 5.25], [3.81, 3.46, 3.26], [4.35, 6.79, 7.74], [6.43, 4.91, 8.11]]}}, "density": {"method": "The volume that VASP's r²SCAN gave after the learned potential's quench.", "known_error": "Against 31 measured amorphous metals it was 3% high on average, and its root-mean-square error in a change was 9%.", "g_per_cm3": 14.5}, "resistivity": {"method": "Calculated by the Kubo–Greenwood formula, in r²SCAN without spin, by our plane-wave PAW DFT code, at 500 eV on a shifted 3×3×3 mesh. The formula's delta function is broadened to a half-width of 0.1 eV at 1/e of its height. The conductivity is averaged over the axes. The structure is VASP's relaxed one, with no thermal motion, so the temperature enters only by the Fermi function. Spin–orbit coupling, localisation beyond the cell, and a real sample's impurities, voids and surfaces are left out.", "known_error": "It narrowly missed our bar on 93 measured amorphous metals with under 40% of Mn, Fe and Co. It was about 10% low on average, and the root-mean-square error of the logarithm was 26% (32% among films), against 53% for one constant. By a split made afterwards, the 71 that are based on transition metals give 21% against 28%, with 83% of clearly different pairs in the right order, where our bar is 85%. All ten that measure over 300 µΩ cm came out at 0.4 to 0.7 of that. Only one of the 93 held nitrogen, and none was a boride or phosphide of an early transition metal.", "at_300_k_microohm_cm": 181.0, "at_other_broadenings_microohm_cm": {"0.05 eV": 201.0, "0.2 eV": 166.0, "0.4 eV": 163.0}, "notes_on_the_results": {"cautions": ["Among the checked alloys that were calculated at 100 to 200 µΩ cm, one constant did as well as this method (22%), so a small difference from another such alloy may not be real."]}}, "density_of_states": {"method": "Our sums over the same levels, in r²SCAN without spin, by our plane-wave PAW DFT code, each broadened by exp(−x²/s²) with s = 0.15 eV, and counting both spins.", "known_error": "It wasn't checked against measurements. A measured Sommerfeld coefficient is larger than the bare one, by the electrons' coupling to vibrations and spins.", "at_the_fermi_level_per_ev_and_atom": 0.38}, "run_times": ["r²SCAN ground state and Kubo–Greenwood sums in our DFT code (100 atoms): 119 s on 16 vCPUs (AMD EPYC)."]}